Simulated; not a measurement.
{"formula": "Sr2PbMnCl8", "space_group": "P2/m", "property": "refractive index and optical absorption", "method": {"name": "r²SCAN+U+rVV10 by independent particles, moved to HSE06's gap, without excitons, local fields, phonons or spin–orbit coupling", "program": "dft", "known_error": "We have no test on magnets, and in our tests on 54 other crystals with direct gaps over 1.2 eV, it missed the refractive index measured below the gap by 3% on average."}, "notes": ["In a magnet one shift for all transitions is crude, and those within an ion's own shell, which colour many such crystals, are missing. If p, d or f levels of Pb form a band edge, spin–orbit coupling mixes them, which can brighten a weak or forbidden transition, though not one that parity forbids, and can shrink the spread between polarisations.", "Spin–orbit coupling, which is left out, narrows the band gap by an estimated 0.52 eV, and may move the onsets by as much.", "The onsets share the error of HSE06's gap. In our tests on 44 magnetic insulators of 3d metals, HSE06 missed the measured gap, mostly an edge of absorption, by 0.7 eV on average, and was usually too wide.", "The remaining notes are on the crystal's structure and ground state.", "In our tests on five chlorides and bromides, the gap in r²SCAN with a U was up to 1.5 eV too narrow.", "With spin–orbit coupling a gap in r²SCAN+U+rVV10 is usually too narrow, so it needn't be nearer the real one than the gap without.", "r²SCAN+U+rVV10 can choose the wrong magnetic order, or give one to a crystal that really has none."], "caution": "The crystal's structure or ground state is in some doubt; see the notes after the results.", "values": {"refractive_index_at_long_wavelengths": 1.78, "electronic_permittivity": 3.19, "refractive_index_at_589_nm": 1.82, "refractive_index_at_589_nm_by_polarisation": {"at 41° from a": 1.78, "at 41° from c": 1.82, "along b": 1.86}, "birefringence_at_long_wavelengths": 0.071, "birefringence_at_589_nm": 0.079, "abbe_number": 31, "onset_of_direct_absorption_at_1_per_μm_eV": 4.92, "onset_above_band_gap_eV": 0.11, "onset_of_direct_absorption_at_10_per_μm_eV": 5.1, "direct_absorption_at_589_nm_per_μm": 0, "efficiency_of_an_ideal_solar_cell_0.5_μm_thick_by_direct_absorption_percent": 0.0}, "structure": {"cell": {"a": 6.313, "b": 8.53, "c": 6.483, "beta": 89.64}, "sites": [["Sr", "2i", 0, 0.2607, 0], ["Pb", "1g", 0.5, 0, 0.5], ["Mn", "1h", 0.5, 0.5, 0.5], ["Cl", "2m", 0.2479, 0, 0.8639], ["Cl", "2n", 0.266, 0.5, 0.8247], ["Cl", "4o", 0.2704, 0.2766, 0.3579]], "relaxed_in": "r²SCAN+U+rVV10 (U = 1.7 eV on Mn)", "starting_structure": "a calculated one from the Alexandria database"}, "ground_state": {"method": "r²SCAN+U+rVV10", "program": "dft", "energy_above_hull_meV_per_atom": 75, "magnetic_order": "antiferromagnetic", "kind_of_order_is_decided_in_this_method": false}, "notes_on_the_results": {"notes": ["Every transition is moved up by 0.67 eV, which makes the least direct gap 4.92 eV, as in HSE06. The band gap in HSE06 is 4.82 eV, and without phonons nothing is absorbed between the two.", "The transition across r²SCAN+U+rVV10's least direct gap is weak: its Kane energy 2|p|²/m is 0.84 eV, as a mean over polarisations. That is summed over the 2 transitions within about 0.03 eV of the lowest. The first transition at that point whose mean Kane energy is 1 eV or more lies 0.96 eV higher.", "Some polarisation reaches 1 per μm at 4.92 eV, and at 5.03 eV all of them do, a spread of 0.11 eV. The first polarisation lies along b and the last at 28° from c, 90° apart.", "Up to 12 eV, the mean ε₂, smoothed by 0.1 eV, has peaks of 3.9 at 7.5 eV, 3.3 at 8.6 eV and 3.6 at 10.8 eV.", "The remaining notes are on the crystal's structure and ground state.", "The magnetic order is undecided, since the lowest states are too close to rank with confidence.", "The gap depends on the order: in r²SCAN+U+rVV10 and on the same k-points, another state, with a net moment of 5.0 μB per formula unit, has a gap that is 0.11 eV narrower."]}, "run_times": {"this_property": ["HSE06 single point with band energies (24 atoms, 8 k-points, bands at 4 k-points, spin-polarised): 56 s on 16 vCPUs (Intel Xeon).", "r²SCAN+U+rVV10 single point with independent-particle optics (24 atoms, 54 k-points, 258 bands, k·p interpolation between the k-points, spin-polarised): 3.8 min on 16 vCPUs (Intel Xeon).", "r²SCAN+U+rVV10 single point with independent-particle optics (24 atoms, 54 k-points, 1 k-point for the optics, 90 empty bands, spin-polarised): 95 s on 16 vCPUs (Intel Xeon).", "Together these used 1.7 vCPU-hours."]}}